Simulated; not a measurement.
{"material": "amorphous SiO₂/largely crystalline HfO₂ with an oxide layer of 50% Pm and 50% Sm, at 10.9×10¹⁴ cations/cm²", "family": "thinner and thicker dipole layers between amorphous silica and largely crystalline hafnia", "design": {"dopant": "Pm", "codopant": "Sm", "share": 50, "cations": 12}, "added_cations_1e14_per_cm2": {"Pm": 5.44, "Sm": 5.44}, "method": "Learned potentials made this structure. NEP89 quenched the two films, and PET-MAD relaxed them, and then, with every mass set to 25 u, melted the middle of the stack at 5000 K, held it at 3200 K for 4.5 ps, cooled it to 1400 K in 9 ps and then to 100 K, and relaxed it. r²SCAN in our DFT code at 500 eV (PAW, Γ point, dipole correction) then relaxed it for up to 12 steps, towards 0.12 eV/Å. Atoms tagged 0 stayed where the potentials put them, and those tagged 2 moved as one body. The undoped stacks' and crystalline oxides' values were calculated beforehand in our DFT code, with the same PAW files. A threshold shift is the vacuum step of a blank, which is the same stack with a layer of HfO₂, less this stack's. The learned potential is poor for open 4f shells, so it melted La in place of Pm, and only the DFT relaxation tells the two apart. There Pm is trivalent, with its 4f electrons held in the core, so their levels are left out of the gap. The learned potential is poor for open 4f shells, so it melted Y in place of Sm, and only the DFT relaxation tells the two apart. There Sm is trivalent, with its 4f electrons held in the core, so their levels are left out of the gap. The blank's layer has as many cations as this one. What HSE06 adds to the blank is taken from a blank with eight. No cell was tested for whether bonds still join the silica to the hafnia.", "check_against_measurements": "At this dose the method failed its check. With La, Al and Y, mean shifts from the blank were 0.37 V off, where predicting no shift gives 0.29, though the three came out in the measured order. From the stack with no layer, which wasn't the check's zero, they were 0.20 V off. The measured values were interpolated or scaled from other doses, and the other elements and quantities are unchecked at this one. No measured shift was compared for Pm. No measured shift was compared for Sm.", "limits": "There is no silicon channel, gate metal or fixed charge, and the layer was put at the interface by hand. The potentials have no explicit long-range electrostatics. PET-MAD's energies favour large dipoles more than r²SCAN's do, so it probably exaggerates differences between layers. The slab's free faces can set its gap. The melt's height is fixed by an assumed volume for each oxide, which the added thickness mostly repeats.", "note": "This is one small glass. Its step scatters from glass to glass by 0.6 to 1.2 V, depending on the layer, so only the mean of many is a prediction. A state's shares are as our DFT code divides it among the atoms, and another division would give other shares.", "caution": "Some of these results are doubtful; see the notes after them.", "zero_of_the_shifts": "The blank only adds HfO₂ to HfO₂, which should shift nothing, yet its vacuum step lies 0.41 ± 0.05 V from that of the stack with no layer, for an unknown cause. So the zero of these shifts is unsure by about that much, and those from the blank were mostly more negative than the measured ones.", "threshold_shift_of_all_cells_V": {"mean": -0.766, "standard_error": 0.071, "cells": 128, "mean_from_the_stack_with_no_layer": -0.356}, "r2SCAN": {"vacuum_step_hafnia_less_silica_eV": -0.423, "slab_gap_eV": 4.113, "highest_filled_state_shares": {"O": 0.95, "Si": 0.0, "Hf": 0.04, "Pm": 0.0, "Sm": 0.0}, "lowest_empty_state_shares": {"O": 0.58, "Si": 0.04, "Hf": 0.13, "Pm": 0.12, "Sm": 0.12}, "threshold_shift_V": -1.035, "largest_force_left_eV_per_angstrom": 0.355, "dopants": {"Pm": {"effective_coordination_number": 5.48, "oxygen_bond_angstrom": 2.354, "share_of_its_oxygens_on_Si": 0.48, "share_of_its_oxygens_on_Hf": 0.52}, "Sm": {"effective_coordination_number": 5.2, "oxygen_bond_angstrom": 2.319, "share_of_its_oxygens_on_Si": 0.26, "share_of_its_oxygens_on_Hf": 0.67}}, "Si_O_Si_bridges": 41, "oxygens_on_one_Si": 14, "O_O_bonds": 0}, "structure_from_the_learned_potentials": {"cell_angstrom": [10.5, 10.5, 31.0], "elements": "O O O O O O O O O Si O O Si Si O Si Si Si O O O O O O O Si O O O O O Si O O O O O O O O O O Si Si Si O Si O O O Si O O O Si Si O O Si Si Si O Si O Si Si O O Si O Si Si O Hf O O O O O O O Hf Hf O O O Hf Hf O Hf O O O Hf Hf O Hf O O O Hf O O O O O O Hf O O O O Hf O O Hf O Hf Hf O O O O Hf O Hf O O O O O Hf O Hf Hf O Hf Hf O Hf O Hf O O Pm Sm Pm Sm Sm O O O O O O O O O O O Pm O O O O Sm Pm O Sm Pm O Pm Sm O", "tags": "100100010010101110101101110110001101111000110010000000101110111110110000222121121221112121122211111112121211212221111122122112111222221221222122111111111111111111111111111111", "positions_angstrom": [[3.188, 2.83, 10.085], [7.977, 2.748, 6.987], [0.426, 9.484, 7.57], [5.536, 7.296, 12.97], [2.584, 2.646, 5.86], [4.185, 0.449, 6.321], [9.515, 9.741, 5.383], [1.632, 5.807, 10.028], [2.039, 4.202, 7.886], [7.746, 1.691, 8.183], [9.866, 9.075, 12.41], [6.371, 1.012, 7.726], [2.777, 1.312, 9.584], [0.568, 9.525, 5.943], [6.28, 2.699, 14.557], [5.405, 5.39, 9.745], [1.515, 5.499, 11.634], [9.56, 9.828, 8.357], [5.096, 9.115, 11.013], [1.297, 8.131, 5.446], [8.533, 5.77, 10.416], [4.213, 0.589, 9.694], [8.597, 4.931, 5.746], [8.188, 5.279, 13.161], [7.456, 2.202, 9.669], [3.755, 3.568, 11.406], [0.085, 3.268, 6.358], [8.743, 3.275, 11.589], [5.94, 6.791, 10.32], [8.351, 9.051, 7.602], [9.152, 0.88, 8.187], [5.559, 10.349, 6.979], [1.09, 1.39, 14.302], [1.953, 6.786, 12.452], [2.138, 6.81, 7.622], [1.864, 0.685, 10.781], [9.625, 9.261, 9.882], [6.55, 1.828, 12.135], [10.494, 5.09, 12.032], [9.245, 4.48, 8.33], [2.243, 1.184, 8.012], [7.773, 6.522, 7.697], [8.866, 4.904, 11.769], [6.002, 7.881, 11.558], [9.147, 3.828, 6.821], [1.614, 5.299, 5.563], [5.535, 1.843, 13.38], [8.038, 7.598, 5.36], [1.598, 0.23, 5.61], [6.657, 4.666, 8.957], [1.607, 3.85, 6.368], [4.051, 5.562, 8.88], [10.165, 6.702, 6.726], [6.602, 9.758, 5.839], [7.84, 1.991, 11.206], [1.216, 6.734, 6.286], [8.602, 0.582, 11.386], [4.696, 7.558, 19.876], [4.388, 9.473, 9.596], [2.69, 1.112, 6.443], [7.324, 7.564, 17.548], [4.306, 4.316, 18.628], [8.781, 9.48, 11.323], [3.019, 8.671, 9.535], [7.205, 2.726, 15.953], [8.066, 5.465, 8.877], [4.998, 4.508, 11.054], [4.747, 0.55, 13.826], [8.619, 6.443, 6.324], [5.19, 9.317, 8.211], [2.451, 5.576, 8.634], [8.099, 9.102, 5.99], [5.578, 3.92, 23.822], [4.108, 7.421, 25.21], [2.813, 2.174, 25.585], [1.894, 7.555, 20.082], [5.255, 9.17, 25.635], [9.663, 0.31, 19.999], [7.035, 2.197, 22.056], [8.108, 3.922, 23.632], [9.684, 4.08, 19.886], [6.695, 5.67, 24.113], [1.444, 2.173, 24.11], [6.799, 4.14, 16.639], [1.704, 0.375, 19.957], [8.809, 2.926, 15.67], [1.445, 9.172, 24.108], [3.083, 0.462, 21.448], [0.006, 2.17, 25.636], [5.695, 9.304, 20.202], [4.238, 9.265, 21.738], [2.814, 9.175, 25.582], [2.812, 5.676, 25.584], [4.108, 0.42, 25.212], [0.396, 2.182, 20.121], [7.076, 3.759, 19.734], [3.028, 3.86, 21.532], [1.443, 3.668, 16.139], [3.856, 5.613, 15.307], [9.761, 7.4, 20.055], [0.964, 1.671, 16.401], [2.858, 7.422, 23.625], [4.261, 0.034, 19.48], [5.253, 5.67, 25.635], [6.972, 0.492, 19.94], [8.063, 5.673, 25.589], [2.488, 0.573, 16.881], [8.253, 0.511, 21.528], [0.328, 3.923, 23.823], [6.948, 9.014, 21.817], [0.329, 7.423, 23.822], [0.007, 9.172, 25.635], [9.359, 7.422, 25.215], [9.437, 9.166, 21.88], [1.704, 2.114, 21.968], [8.223, 3.886, 21.455], [6.995, 5.772, 21.77], [0.207, 7.385, 17.08], [4.107, 3.92, 25.213], [8.108, 0.422, 23.631], [9.531, 5.608, 21.844], [8.065, 2.174, 25.59], [8.11, 7.421, 23.631], [0.499, 5.696, 20.325], [1.738, 5.702, 21.975], [6.696, 2.172, 24.115], [4.192, 5.505, 21.432], [0.711, 5.776, 18.242], [10.016, 0.24, 16.093], [2.858, 0.422, 23.626], [5.58, 0.422, 23.823], [9.361, 0.421, 25.214], [0.33, 0.422, 23.819], [1.443, 5.674, 24.109], [3.277, 7.398, 21.498], [5.255, 2.171, 25.64], [6.696, 9.172, 24.112], [0.383, 9.14, 20.445], [5.582, 7.421, 23.822], [9.358, 3.921, 25.217], [8.064, 9.174, 25.588], [8.463, 7.327, 21.629], [2.856, 3.922, 23.629], [0.005, 5.672, 25.638], [8.646, 0.019, 17.887], [2.675, 9.41, 18.207], [3.039, 7.583, 14.589], [2.697, 0.929, 13.01], [2.77, 5.125, 17.269], [7.516, 6.271, 18.544], [10.412, 2.103, 18.136], [2.476, 7.479, 16.996], [9.483, 2.214, 21.574], [9.536, 5.709, 16.266], [4.235, 2.685, 12.687], [6.756, 8.784, 18.488], [2.082, 9.423, 13.21], [1.71, 9.243, 22.01], [7.509, 8.536, 11.473], [2.437, 4.247, 12.062], [5.421, 2.183, 18.991], [1.716, 3.874, 20.016], [6.904, 1.529, 16.994], [6.377, 7.218, 16.296], [8.766, 8.187, 17.074], [5.702, 5.571, 19.79], [1.433, 8.693, 11.032], [0.508, 9.046, 18.286], [0.14, 9.729, 14.326], [6.161, 5.656, 14.724], [0.672, 7.802, 15.154], [10.256, 4.449, 14.656], [8.728, 4.453, 17.905], [4.148, 2.24, 21.09]]}, "structure_after_r2SCAN": {"cell_angstrom": [10.5, 10.5, 31.0], "elements": "O O O O O O O O O Si O O Si Si O Si Si Si O O O O O O O Si O O O O O Si O O O O O O O O O O Si Si Si O Si O O O Si O O O Si Si O O Si Si Si O Si O Si Si O O Si O Si Si O Hf O O O O O O O Hf Hf O O O Hf Hf O Hf O O O Hf Hf O Hf O O O Hf O O O O O O Hf O O O O Hf O O Hf O Hf Hf O O O O Hf O Hf O O O O O Hf O Hf Hf O Hf Hf O Hf O Hf O O Pm Sm Pm Sm Sm O O O O O O O O O O O Pm O O O O Sm Pm O Sm Pm O Pm Sm O", "tags": "100100010010101110101101110110001101111000110010000000101110111110110000222121121221112121122211111112121211212221111122122112111222221221222122111111111111111111111111111111", "positions_angstrom": [[3.193, 2.858, 10.116], [7.977, 2.748, 6.987], [0.426, 9.484, 7.57], [5.467, 7.42, 12.892], [2.584, 2.646, 5.86], [4.185, 0.449, 6.321], [9.515, 9.741, 5.383], [1.59, 5.812, 9.978], [2.039, 4.202, 7.886], [7.746, 1.691, 8.183], [9.818, 8.997, 12.371], [6.371, 1.012, 7.726], [2.771, 1.346, 9.586], [0.568, 9.525, 5.943], [6.543, 2.78, 14.321], [5.421, 5.428, 9.725], [1.503, 5.525, 11.567], [9.56, 9.828, 8.357], [4.947, 9.129, 10.964], [1.297, 8.131, 5.446], [8.539, 5.809, 10.396], [4.206, 0.629, 9.626], [8.597, 4.931, 5.746], [8.253, 5.536, 13.103], [7.48, 2.203, 9.664], [3.809, 3.624, 11.403], [0.085, 3.268, 6.358], [8.54, 3.347, 11.655], [5.944, 6.846, 10.271], [8.351, 9.051, 7.602], [9.152, 0.88, 8.187], [5.559, 10.349, 6.979], [0.649, 1.589, 13.822], [1.831, 6.866, 12.364], [2.138, 6.81, 7.622], [1.858, 0.713, 10.774], [9.659, 9.274, 9.881], [6.482, 1.626, 12.02], [10.502, 5.017, 11.94], [9.245, 4.48, 8.33], [2.243, 1.184, 8.012], [7.773, 6.522, 7.697], [8.852, 4.937, 11.747], [5.945, 7.974, 11.473], [9.147, 3.828, 6.821], [1.614, 5.299, 5.563], [5.599, 1.873, 13.352], [8.038, 7.598, 5.36], [1.598, 0.23, 5.61], [6.657, 4.666, 8.957], [1.607, 3.85, 6.368], [4.051, 5.562, 8.88], [10.165, 6.702, 6.726], [6.602, 9.758, 5.839], [7.815, 1.978, 11.211], [1.216, 6.734, 6.286], [8.713, 0.638, 11.386], [4.865, 7.961, 19.491], [4.288, 9.506, 9.534], [2.69, 1.112, 6.443], [7.587, 7.93, 17.186], [4.524, 4.486, 18.328], [8.774, 9.523, 11.295], [2.886, 8.772, 9.47], [7.46, 3.053, 15.666], [8.066, 5.465, 8.877], [5.061, 4.544, 11.036], [4.777, 0.685, 13.989], [8.619, 6.443, 6.324], [5.19, 9.317, 8.211], [2.451, 5.576, 8.634], [8.099, 9.102, 5.99], [5.801, 4.273, 23.428], [4.331, 7.773, 24.816], [3.035, 2.526, 25.19], [2.044, 7.837, 19.718], [5.478, 9.523, 25.241], [9.906, 0.676, 19.664], [7.249, 2.546, 21.659], [8.33, 4.274, 23.238], [9.953, 4.395, 19.674], [6.917, 6.023, 23.719], [1.667, 2.526, 23.716], [6.919, 4.461, 16.26], [1.943, 0.761, 19.515], [9.064, 3.404, 15.402], [1.668, 9.525, 23.713], [3.293, 0.855, 21.052], [0.229, 2.523, 25.242], [5.874, 9.696, 19.773], [4.449, 9.688, 21.305], [3.036, 9.528, 25.188], [3.034, 6.029, 25.189], [4.331, 0.773, 24.818], [0.578, 2.546, 19.771], [7.346, 4.095, 19.39], [3.261, 4.229, 21.128], [1.329, 4.126, 15.633], [4.022, 5.828, 15.114], [9.968, 7.761, 19.602], [0.516, 2.205, 15.782], [3.081, 7.775, 23.231], [4.518, 0.477, 18.956], [5.476, 6.022, 25.241], [7.21, 0.849, 19.58], [8.285, 6.026, 25.195], [2.114, 0.945, 15.976], [8.482, 0.854, 21.166], [0.551, 4.276, 23.429], [7.149, 9.364, 21.395], [0.552, 7.775, 23.428], [0.229, 9.525, 25.241], [9.582, 7.774, 24.821], [9.667, 9.485, 21.483], [1.917, 2.481, 21.558], [8.446, 4.231, 21.132], [7.208, 6.094, 21.417], [0.353, 7.671, 16.939], [4.33, 4.272, 24.819], [8.331, 0.775, 23.236], [9.745, 6.039, 21.495], [8.287, 2.527, 25.196], [8.332, 7.774, 23.237], [0.702, 6.052, 20.026], [1.952, 6.011, 21.612], [6.918, 2.525, 23.721], [4.374, 5.895, 21.059], [0.852, 6.011, 17.927], [9.606, 0.731, 15.705], [3.081, 0.775, 23.232], [5.803, 0.775, 23.429], [9.584, 0.773, 24.82], [0.552, 0.775, 23.425], [1.666, 6.026, 23.715], [3.476, 7.793, 21.093], [5.478, 2.524, 25.246], [6.919, 9.524, 23.718], [0.609, 9.487, 20.049], [5.805, 7.774, 23.428], [9.581, 4.274, 24.822], [8.286, 9.527, 25.194], [8.637, 7.697, 21.204], [3.078, 4.275, 23.234], [0.228, 6.025, 25.243], [8.754, 0.319, 17.686], [2.792, 10.094, 17.57], [3.054, 7.686, 14.335], [2.62, 1.115, 13.129], [2.868, 5.279, 17.004], [7.769, 6.721, 18.276], [10.453, 2.517, 17.792], [2.553, 7.903, 16.62], [9.709, 2.536, 21.266], [9.412, 6.232, 16.217], [4.325, 2.772, 12.68], [7.002, 9.178, 18.107], [2.045, 9.516, 13.186], [1.94, 9.603, 21.591], [7.419, 8.696, 11.368], [2.524, 4.373, 12.039], [5.754, 2.542, 18.754], [1.965, 4.235, 19.592], [7.24, 1.978, 16.857], [6.566, 7.576, 16.001], [8.974, 8.664, 16.647], [5.906, 5.94, 19.38], [1.408, 8.87, 11.082], [0.635, 9.494, 17.882], [-0.023, 9.787, 14.344], [6.257, 5.943, 14.602], [0.704, 7.59, 14.901], [10.294, 5.41, 14.474], [8.953, 4.632, 17.645], [4.391, 2.585, 20.746]]}, "notes_on_the_results": {"known_limit": "Where our DFT code holds a lanthanide's 4f shell in the core, it uses pslibrary's PAW files with an added f projector. That projector was set by agreement with VASP, so a repeat in VASP isn't wholly independent. "}, "run_times": ["melt and quench of 2 cells with the learned potential PET-MAD, 64 runs (174 atoms): 3,325 to 5,804 s each on 4 vCPUs (AMD EPYC, Intel Xeon).", "r²SCAN relaxation in our DFT code, 128 runs (174 atoms): 193 to 1,130 s each on 16 vCPUs (AMD EPYC, Intel Xeon).", "HSE06 single point in our DFT code, 4 runs (174 atoms): 570 to 1,102 s each on 16 vCPUs (AMD EPYC, Intel Xeon)."]}